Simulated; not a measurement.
{"formula": "Sc5RhPd2", "space_group": "Pbam", "property": "relaxed structure and formation energy", "method": {"name": "r²SCAN", "program": "dft", "known_error": "On alloys and other crystals with few anions or none in our tests, it missed measured formation enthalpies by 0.05 eV per atom and volumes by 1.5% on average. Its competing phases and elements may have used any of our builds. Put on one zero, their energies agreed within 0.13 meV per atom in nine of ten, but about one magnetic run in fifty ended in another state."}, "notes": ["A learned potential took the relaxation's first steps, and DFT finished it. No distortion of lower symmetry was looked for, except any that an order of spins or orbitals brings, so the crystal may be unstable against one.", "The hull is built from a list of measured and predicted phases of these elements, in the same method. Most of those were relaxed by a learned potential and then loosely by DFT, which in a few left the potential's cell as it was.", "In our tests the cohesive energies of 22 transition metals missed by 0.4 eV per atom on average, and a compound carries its elements' errors in proportion.", "The states at the Fermi level are averaged over about 0.1 eV.", "A label such as Sc1 counts that element's sites, in the structure's order.", "The formation energy is relative to hcp Sc (ferromagnetic in r²SCAN, unlike the real metal; the moments lower that metal by about 40 meV per Sc atom), fcc Rh and fcc Pd (ferromagnetic in r²SCAN, unlike the real metal; the moments lower that metal by about 10 meV per Pd atom).", "Our list of phases has no other structure of this formula, so none was compared."], "structure": {"cell": {"a": 6.153, "b": 11.009, "c": 4.578}, "sites": [["Sc", "2a", 0, 0, 0], ["Sc", "4g", 0.1523, 0.2845, 0], ["Sc", "4h", 0.1735, 0.6018, 0.5], ["Rh", "2c", 0, 0.5, 0], ["Pd", "4h", 0.1001, 0.8569, 0.5]], "relaxed_in": "r²SCAN", "before_relaxation": {"source": "a calculated one from the Alexandria database", "space_group": "Pbam", "cell": {"a": 6.085, "b": 11.076, "c": 4.628}, "sites": [["Sc", "2a", 0, 0, 0], ["Sc", "4g", 0.152, 0.2819, 0], ["Sc", "4h", 0.1699, 0.6037, 0.5], ["Rh", "2c", 0, 0.5, 0], ["Pd", "4h", 0.1077, 0.8594, 0.5]]}}, "values": {"formation_energy_eV_per_atom": -0.727, "energy_above_hull_meV_per_atom": 38, "cohesive_energy_eV_per_atom": 4.95, "band_gap_eV": 0.0, "states_at_fermi_level_per_eV_per_atom": 0.65, "unenhanced_sommerfeld_coefficient_mJ_per_K2_per_mol_of_atoms": 1.54, "density_g_per_cm3": 5.79, "volume_Å3_per_atom": 19.38, "magnetic_order": "none", "dimensions_of_bonding": 3, "is_polar": false, "nearest_neighbours_Å": {"Sc–Rh": 2.55, "Sc–Pd": 2.66}, "neighbours": {"Sc1": "4 Pd at 2.85 Å, 2 Rh at 3.08 Å and 8 Sc (2 at 3.19, 4 at 3.25 and 2 at 3.27 Å)", "Sc2": "1 Rh at 2.55 Å, 4 Pd (2 at 2.86 and 2 at 3.17 Å) and 8 Sc at 3.17 to 3.29 Å", "Sc3": "3 Pd (1 at 2.66, 1 at 2.84 and 1 at 3.03 Å), 2 Rh at 2.76 Å and 7 Sc at 3.10 to 3.29 Å", "Rh": "8 Sc (2 at 2.55, 4 at 2.76 and 2 at 3.08 Å) [cube]", "Pd": "9 Sc at 2.66 to 3.17 Å"}, "shortest_distances_of_other_pairs_Å": {"Pd–Pd": 3.38, "Rh–Pd": 3.71}, "lowest_mixture_of_other_formulas": [{"formula": "Sc2Pd", "space_group": "Fd-3m", "share_of_atoms": 0.75, "formation_energy_eV_per_atom": -0.662, "structure_is_from": "the Materials Project"}, {"formula": "ScRh", "space_group": "Pm-3m", "share_of_atoms": 0.25, "formation_energy_eV_per_atom": -1.075, "structure_is_from": "the Materials Project"}], "energy_above_that_mixture_meV_per_atom": 38}, "notes_on_the_results": {"notes": ["No lower state came from starting with parallel or opposed spins."]}, "run_times": {"relaxation_and_ground_state": ["The learned potential PET-MAD, first guess at the structure, which DFT may not use (16 atoms): 9 s on 4 vCPUs (Intel Xeon).", "r²SCAN single point, 2 runs (16 atoms): 11 s (96 k-points, light settings) and 16 s (36 k-points, spin-polarised) on 4 vCPUs (AMD EPYC).", "r²SCAN single point, 9 runs: from 8 s (16 atoms, 96 k-points, spin-polarised, light settings) to 32 s (32 atoms, 48 k-points, spin-polarised, light settings) on 16 vCPUs, summing to 2.4 min.", "r²SCAN relaxation (16 atoms, 126 k-points, 7 steps): 23 s on 16 vCPUs (Intel Xeon).", "r²SCAN single point with band energies (16 atoms, 150 k-points, bands at 160 k-points): 10 s on 16 vCPUs (AMD EPYC).", "Together these used 49 vCPU-minutes."]}}